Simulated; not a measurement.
{"formula": "Ba2Mg5Zn5", "space_group": "Pmmm", "property": "relaxed structure and formation energy", "method": {"name": "r²SCAN", "program": "dft", "known_error": "On alloys and other crystals with few anions or none in our tests, it missed measured formation enthalpies by 0.05 eV per atom and volumes by 1.5% on average. Its competing phases and elements may have used any of our builds. Put on one zero, their energies agreed within 0.13 meV per atom in nine of ten, but about one magnetic run in fifty ended in another state."}, "notes": ["A learned potential took the relaxation's first steps, and DFT finished it. No distortion of lower symmetry was looked for, except any that an order of spins or orbitals brings, so the crystal may be unstable against one.", "The hull is built from a list of measured and predicted phases of these elements, in the same method. Most of those were relaxed by a learned potential and then loosely by DFT, which in a few left the potential's cell as it was.", "The states at the Fermi level are averaged over about 0.1 eV.", "A label such as Ba1 counts that element's sites, in the structure's order.", "The formation energy is relative to bcc Ba, hcp Mg and hcp Zn.", "Our list of phases has no other structure of this formula, so none was compared."], "values": {"formation_energy_eV_per_atom": -0.148, "energy_above_hull_meV_per_atom": 24, "cohesive_energy_eV_per_atom": 1.81, "band_gap_eV": 0.0, "states_at_fermi_level_per_eV_per_atom": 0.55, "unenhanced_sommerfeld_coefficient_mJ_per_K2_per_mol_of_atoms": 1.3, "density_g_per_cm3": 4.16, "volume_Å3_per_atom": 24.08, "magnetic_order": "none", "dimensions_of_bonding": 3, "is_polar": false, "nearest_neighbours_Å": {"Zn–Zn": 2.64, "Mg–Zn": 2.8, "Ba–Zn": 3.42}, "neighbours": {"Ba1": "10 Zn (2 at 3.42, 4 at 3.47 and 4 at 3.87 Å) and 8 Mg at 3.69 Å", "Ba2": "6 Zn (4 at 3.59 and 2 at 3.69 Å), 12 Mg (8 at 3.80 and 4 at 3.87 Å) and 2 Ba at 4.47 Å", "Mg1": "4 Zn at 2.80 Å, 4 Mg at 3.11 Å and 4 Ba at 3.87 Å [icosahedron]", "Mg2": "5 Zn (1 at 2.90, 2 at 2.91 and 2 at 2.92 Å), 3 Mg (1 at 3.09, 1 at 3.11 and 1 at 3.24 Å) and 4 Ba (2 at 3.69 and 2 at 3.80 Å) [distorted icosahedron]", "Zn1": "4 Zn at 2.64 Å, 4 Mg at 2.90 Å and 4 Ba at 3.87 Å [icosahedron]", "Zn2": "6 Mg (2 at 2.80 and 4 at 2.92 Å), 1 Zn at 3.37 Å and 3 Ba (1 at 3.42 and 2 at 3.59 Å)", "Zn3": "3 Zn (2 at 2.64 and 1 at 2.82 Å), 4 Mg at 2.91 Å and 3 Ba (2 at 3.47 and 1 at 3.69 Å)"}, "lowest_mixture_of_other_formulas": [{"formula": "BaZn5", "space_group": "Cmcm", "share_of_atoms": 0.423, "formation_energy_eV_per_atom": -0.26, "structure_is_from": "the Materials Project"}, {"formula": "BaMg9Zn2", "space_group": "I4_1/amd", "share_of_atoms": 0.385, "formation_energy_eV_per_atom": -0.113, "structure_is_from": "Alexandria"}, {"formula": "BaMg2", "space_group": "P6_3/mmc", "share_of_atoms": 0.192, "formation_energy_eV_per_atom": -0.097, "structure_is_from": "the Materials Project"}], "energy_above_that_mixture_meV_per_atom": 24}, "structure": {"cell": {"a": 4.47, "b": 6.329, "c": 10.214}, "sites": [["Ba", "1a", 0, 0, 0], ["Ba", "1g", 0, 0.5, 0.5], ["Mg", "1d", 0.5, 0, 0.5], ["Mg", "4v", 0.5, 0.2557, 0.2403], ["Zn", "1f", 0.5, 0.5, 0], ["Zn", "2q", 0, 0, 0.3349], ["Zn", "2r", 0, 0.5, 0.1383]], "relaxed_in": "r²SCAN", "before_relaxation": {"source": "a calculated one from the Alexandria database", "space_group": "Pmmm", "cell": {"a": 4.459, "b": 6.383, "c": 10.376}, "sites": [["Ba", "1a", 0, 0, 0], ["Ba", "1g", 0, 0.5, 0.5], ["Mg", "1d", 0.5, 0, 0.5], ["Mg", "4v", 0.5, 0.2552, 0.2404], ["Zn", "1f", 0.5, 0.5, 0], ["Zn", "2q", 0, 0, 0.3324], ["Zn", "2r", 0, 0.5, 0.1425]]}}, "notes_on_the_results": {"notes": ["The relaxed crystal is itself among the listed phases, one from Alexandria.", "No lower state came from starting with parallel spins."]}, "run_times": {"relaxation_and_ground_state": ["The learned potential PET-MAD, first guess at the structure, which DFT may not use (12 atoms): 14 s on 4 vCPUs (AMD EPYC).", "r²SCAN single point, 4 runs (12 atoms): from 9 s (120 k-points, light settings) to 34 s (120 k-points, spin-polarised, light settings) on 4 vCPUs (AMD EPYC), summing to 88 s.", "r²SCAN single point (12 atoms, 324 k-points): 10 s on 16 vCPUs (AMD EPYC).", "r²SCAN relaxation (12 atoms, 140 k-points, 5 steps): 13 s on 16 vCPUs (AMD EPYC).", "r²SCAN single point with band energies (12 atoms, 168 k-points, bands at 165 k-points): 14 s on 16 vCPUs (AMD EPYC).", "Together these used 17 vCPU-minutes."]}}